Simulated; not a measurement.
{"material": "amorphous Si₇₀C₁₇B₁₃ at 2.314 g/cm³", "nominal_atomic_percent": {"B": 13.0, "C": 17.0, "Si": 70.0}, "how_its_cells_were_made": "Learned potentials (NEPs) cooled 6 melts of about 100 atoms (starting temperature 2800 to 3400 K) at 6.2 to 25 K/ps, at the stated density. Of several coolings of each, the amorphous one of lowest energy was annealed by the learned potential PET-MAD. The amorphous ones were 4 from NEP89 and 2 from the NEP fitted to PBEsol. VASP, in r²SCAN+rVV10 without spin, then relaxed each glass's atoms at 0 K. Springs hindered gas molecules from forming while it was hot. The density is an input. So fast a quench leaves far more dangling bonds than a real film has, and the composition may really crystallise or unmix.", "cell": "Number 1 of 6. One cell's values scatter about the glass's.", "atoms_in_the_cell": {"B": 12, "C": 17, "Si": 68}, "structure": {"method": "A learned potential's quench, last relaxed in r²SCAN+rVV10 by our DFT code.", "cubic_cell_side_angstrom": 11.721, "positions_angstrom": {"B": [[7.71, 2.07, 5.18], [0.69, 10.2, 8.75], [0.59, 2.98, 0.45], [9.1, 9.28, 9.64], [1.25, 7.37, 10.94], [0.98, 10.44, 7.08], [0.07, 2.53, 8.88], [1.34, 9.65, 1.31], [1.66, 11.57, 6.1], [9.21, 10.76, 2.13], [10.36, 5.09, 8.47], [1.1, 10.6, 3.41]], "C": [[11.5, 2.32, 5.47], [9.68, 0.3, 5.08], [0.17, 3.09, 4.43], [0.82, 9.23, 2.77], [10.78, 6.54, 8.81], [9.54, 0.36, 1.34], [11.55, 4.1, 9.02], [8.49, 8.09, 10.58], [9.74, 9.39, 1.5], [11.47, 8.1, 10.91], [10.55, 1.57, 8.55], [9.07, 1.4, 5.64], [1.94, 6.84, 9.54], [9.73, 10.59, 10.38], [0.38, 0.2, 3.28], [11.6, 2.24, 1.55], [0.65, 10.8, 0.44]], "Si": [[10.85, 8.38, 2.74], [10.86, 9.7, 11.67], [1.03, 5.71, 0.39], [6.16, 8.91, 2.01], [11.01, 8.41, 9.06], [8.8, 0.27, 11.3], [8.47, 10.98, 4.08], [0.57, 8.66, 6.15], [2.81, 10.68, 4.64], [8.13, 5.35, 3.49], [2.62, 8.45, 0.33], [2.24, 5.33, 6.6], [8.28, 9.2, 5.59], [3.58, 5.74, 9.64], [9.07, 2.01, 9.72], [11.3, 4.19, 10.88], [4.12, 5.74, 3.01], [5.38, 6.22, 11.18], [10.07, 6.86, 10.68], [4.45, 7.37, 1.35], [0.03, 4.97, 4.12], [11.44, 0.34, 1.51], [4.12, 8.51, 7.69], [9.8, 5.74, 5.16], [1.93, 1.67, 9.19], [6.44, 0.56, 4.59], [4.6, 9.57, 5.71], [8.04, 3.01, 3.38], [3.33, 3.24, 5.91], [2.45, 3.75, 0.46], [6.63, 11.37, 8.28], [6.29, 8.42, 4.48], [11.22, 6.06, 2.1], [7.13, 3.29, 6.7], [10.23, 8.04, 5.08], [5.33, 4.62, 6.16], [5.58, 2.53, 10.4], [11.59, 0.44, 5.12], [6.97, 1.97, 8.66], [5.15, 11.72, 6.53], [2.16, 6.1, 4.36], [3.19, 2.3, 3.68], [4.39, 0.27, 3.33], [6.69, 7.98, 10.34], [1.6, 11.2, 10.42], [10.51, 11.3, 8.72], [9.62, 2.25, 1.74], [0.77, 5.7, 8.59], [6.38, 2.87, 1.68], [5.07, 11.0, 1.23], [9.0, 5.97, 1.34], [9.13, 4.47, 7.04], [0.92, 2.02, 3.11], [6.73, 4.27, 11.56], [10.16, 2.4, 6.8], [8.58, 10.12, 7.81], [4.27, 6.17, 7.52], [1.81, 8.37, 8.24], [9.08, 3.69, 11.55], [3.37, 3.36, 10.08], [6.45, 0.93, 0.26], [2.96, 1.14, 7.03], [5.35, 9.72, 9.44], [3.72, 10.25, 11.09], [4.15, 3.62, 2.08], [8.31, 8.25, 0.87], [6.01, 6.05, 4.36], [1.81, 8.45, 4.17]]}}, "density": {"method": "It's an input.", "g_per_cm3": 2.31}, "pressure": {"method": "The static pressure at that density, in r²SCAN+rVV10 by our DFT code.", "known_error": "It was within 1.5 GPa of VASP's in 19 films. It depends on the quench, and isn't a prediction of a deposited film's stress.", "gpa": -3.3}, "thermal_conductivity": {"method": "Calculated by the harmonic theory of Allen and Feldman, in r²SCAN+rVV10 without spin, by our plane-wave PAW DFT code. That relaxed the cell's atoms again at its volume, to 0.003 eV/Å, and found its force constants by perturbation theory, at 500 eV and the k-point (¼, ¼, ¼). They were interpolated to 4×4×4 wavevectors. The long-ranged forces of the Born charges are left out in this cell, where the filled and empty levels at that k-point, which may be a defect's, lie within 0.5 eV, and the levels there are smeared by 0.05 eV. A mode's diffusivity sums its couplings to the others by the heat flux, and we gave that sum's delta function a Gaussian's standard deviation of 1.3 meV, which is four spacings of the lower half of the modes. The modes have Bose–Einstein statistics, and the structure is frozen at every temperature. Anharmonicity, the long free paths of sound waves, any electrons' heat and a film's interfaces are left out.", "known_error": "It failed its check, and can read far too low. For 17 films of silicon nitride, silicon and carbon at room temperature, it gave a median 0.7 of the measured value, and 0.4 to 1.0 for eight in ten. It told them apart no better than one constant does. Hydrogenated silicon came out at a third of the measured value, and a bulk diamond-like carbon at under a tenth. Three carbon films read 0.8 to 1.5 at room temperature, and 0.4 to 0.9 at 100 K.", "cautions": ["Some of these results are doubtful; see the notes after them."], "at_300_k_w_per_m_k": 0.804, "along_x_y_and_z_at_300_k_w_per_m_k": [0.827, 0.817, 0.769], "by_temperature_w_per_m_k": {"100 K": 0.446, "150 K": 0.611, "200 K": 0.708, "250 K": 0.767, "300 K": 0.804, "400 K": 0.846, "500 K": 0.867, "600 K": 0.879}, "notes_on_the_results": {"cautions": ["In this cell, halving or doubling the Gaussian changes the value at 100 K by 17%."]}}, "run_times": ["r²SCAN+rVV10 relaxation, perturbation theory and Allen–Feldman sums in our DFT code (97 atoms): 594 s on 16 vCPUs (AMD EPYC)."]}